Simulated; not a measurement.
{"property": "hyperfine couplings of a paramagnetic defect, as ESR and ENDOR would see them", "host": "cubic BN", "formula": "BN", "defect": "Zn on a site of B", "symbol": "Zn_B", "charge": 1, "spin_S": "1", "method": "Every coupling is calculated by DFT, and not measured, in the plane-wave PAW program VASP 6.6.1 (a patched build), with the tensors as in Szász, Hornos, Marsman and Gali (Phys. Rev. B 88, 075202). Each is under its method's name: the screened hybrid HSE06; DD-PBE0, an unscreened hybrid with a share of 1/ε∞ = 0.224 of exact exchange (with ε∞ from r²SCAN in our DFT code); the meta-GGA r²SCAN; or the GGA PBEsol. With less exact exchange a trapped carrier tends to spread further. The cell has 216 sites, on r²SCAN's lattice from our DFT code, with the Γ point alone, a cutoff of 400 eV and the PAW files B, N and Zn_GW. The starting structure and the spin came from an earlier search over sites, shapes and spins, in r²SCAN and HSE06 in our DFT code. HSE06 relaxed it at that spin, aiming at forces under 0.05 eV/Å. Each method was then made self-consistent at that one structure and spin, from HSE06's orbitals. The contact term includes VASP's perturbative term for the core's polarisation at B and N, which VASP finds with a GGA's potential in every method. It leaves out the frozen core's polarisation at Zn. The calculation is scalar-relativistic, with no spin–orbit coupling, and so has no g shift and no orbital term. It has no vibrations either. Nuclear spins, moments and abundances are from EasySpin's table, after Stone (IAEA INDC(NDS)-0658 and 0650). For Zn the quadrupole moment is from Stone's later table (INDC(NDS)-0833).", "lab_check": "For nuclei other than transition-metal guests' own, the method passed its check against 73 measured couplings of 45 centres: HSE06's median error in a coupling's size was 7%, with 65 within 30%. DD-PBE0's was 7%, r²SCAN's 10% and PBEsol's 19%. HSE06's median error in 16 measured quadrupole couplings' sizes was 8%, and 58 of 71 centres had the point group of their source's model. Signs weren't checked, and many of the measured values were read from abstracts or from others' tables. Another 8 measured centres have no finished calculation.", "known_error": "In tests in HSE06 on a few centres, the largest coupling of the atom with the most spin changed by up to 7% in a cell twice as large (5 centres, in SiC, AlN, Si₃N₄ and HfO₂), by up to 3% with a higher cutoff and finer grids (9 centres), and by under 1% when relaxed further (10). In the first two of those tests, weaker couplings changed by up to 11% and 6%. All of those were at the Γ point. For five more centres in smaller cells of InGaZnO₄, In₂O₃ and ZnO, three of them at a mean-value point, the higher cutoff and finer grids changed none by over 4%. In narrower gaps the spin reaches further, and the errors are larger: for Se⁺ in Si, in PBEsol, 512 sites on a mesh changed the nearest Si's coupling by about 20%, and a weaker one by over a factor of two. Each PAW file was tested on a few small radicals or free ions, against all-electron X2C in PySCF in the same functional, with the coupling's operator by our own code. Each isotope below has VASP's error in a for the worst test with s-like spin, and for the worst with pure p or d spin, whose a comes from polarisation alone, where there was such a test. Those errors are percentages of the all-electron HSE06 value, and a positive one lies on the side away from zero. With p or d spin, much of r²SCAN's and PBEsol's difference from HSE06 in a is this error in the core's treatment, so b and the atoms' spins compare the functionals more fairly. The field gradients weren't tested in that way. Quadrupole couplings of B, Zn, Ga, Ge and In may be somewhat off. Searching 47 defects again, with three times the random moves, found a state that was over 0.1 eV lower at 5 of their 154 stable charges (3%), all in oxides.", "definitions": "Couplings are for H = S·A·I, with the state's whole spin S, and include the sign of the isotope's magnetic moment. The isotropic part a is the contact term. The axial part b is half of the dipolar principal value of largest size, so an axial tensor has a + 2b along its axis and a − b across it. At g = 2, 28.0 MHz splits a line by 1 mT. Vzz is the electric field gradient's principal value of largest size, and η is |Vxx − Vyy|/|Vzz|. In the methods other than HSE06, b and Vzz are from the principal values whose axes lie nearest to HSE06's. An atom's spin is the net spin, in electrons, of all the space that is nearer to it than to any other atom, so a vacancy's is shared among its neighbours. The parts by angular momentum are those within its PAW sphere, which misses much of a diffuse orbital and can take in some of a neighbour's. Places are in Å from the defect's middle. They and the axes are in the Cartesian frame of the primitive cell below. A small v is a vacancy.", "notes": ["The a of Zn is rough here, as it leaves out the core's polarisation. VASP's term for that is 17% of it in PBEsol."], "structure_in_HSE06": {"in_words": "One Zn lies on a 4-fold site of B, with 4 N at 1.79 to 1.83 Å.", "atoms_as_element_x_y_z_spin": ["Zn 0.00 0.00 0.00 0.14", "N -1.03 -1.03 1.03 0.03", "N 1.08 1.08 1.02 0.30", "N 1.08 -1.02 -1.08 0.30", "N -1.02 1.08 -1.08 0.30"]}, "spin_on_all_atoms_by_element": {"HSE06": {"B": -0.02, "N": 1.88, "Zn": 0.14}, "DD-PBE0": {"B": -0.01, "N": 1.87, "Zn": 0.14}, "r²SCAN": {"B": -0.03, "N": 1.89, "Zn": 0.14}, "PBEsol": {"B": 0.09, "N": 1.78, "Zn": 0.13}}, "isotopes": {"⁶⁷Zn": {"I": "5/2", "γ/2π_MHz/T": 2.669, "Q_barn": 0.122, "natural_abundance_percent": 4.1, "tests_on_radicals": {"with s-like spin": {"all_electron_a_in_HSE06_MHz": 577, "VASP's_error_percent": {"HSE06": -2, "r²SCAN": -1, "PBEsol": 0}}, "VASP's_error_in_b_in_HSE06_percent": 3}}, "¹⁴N": {"I": "1", "γ/2π_MHz/T": 3.078, "Q_barn": 0.02044, "natural_abundance_percent": 99.632, "tests_on_radicals": {"with s-like spin": {"all_electron_a_in_HSE06_MHz": 127, "VASP's_error_percent": {"HSE06": 2, "r²SCAN": 13, "PBEsol": 5}}, "with pure p spin": {"all_electron_a_in_HSE06_MHz": 26.2, "VASP's_error_percent": {"HSE06": 6, "r²SCAN": 67, "PBEsol": 22}}, "VASP's_error_in_b_in_HSE06_percent": 3}}, "¹¹B": {"I": "3/2", "γ/2π_MHz/T": 13.663, "Q_barn": 0.04059, "natural_abundance_percent": 80.1, "tests_on_radicals": {"with s-like spin": {"all_electron_a_in_HSE06_MHz": 375, "VASP's_error_percent": {"HSE06": 1, "r²SCAN": 2, "PBEsol": 4}}, "with pure p spin": {"all_electron_a_in_HSE06_MHz": -22.0, "VASP's_error_percent": {"HSE06": 99, "r²SCAN": -81, "PBEsol": 5}}, "VASP's_error_in_b_in_HSE06_percent": 2}}}, "about_the_shells": "No symmetry was imposed on the runs. The approximate point group has those of the crystal's operations that keep the nearby atoms within 0.07 Å (0.2 Å in a flexible network, if its bonds match), and the main spins and their couplings within 15%, in HSE06 or on a mesh if one was run. Spins and tensors are averaged over it, since the supercell and its k-point often have less symmetry than the defect. Where they split like nuclei by more than that, the group found is too low. A shell is the nuclei of one element that lie about as far from the defect's middle and whose principal values match within about 5% of the largest, by symmetry or by chance. Its values are their mean, and its place, neighbours and axis are those of one of them. Only the defect's own atoms, those with the most spin and the most strongly coupled are given, and none that lies nearly as close to the defect's image in the next cell. The values are for one frozen structure, whose spin can be gathered on fewer atoms than ESR finds. A real centre that hops or tunnels between like distortions shows their average, and one on another of the host's sites may differ.", "approximate_point_group": "C3v", "shells": [{"nucleus": "⁶⁷Zn", "count": 1, "role": "the defect's own", "place_Å": "0.00 0.00 0.00", "from_the_nearest_atom_with_the_most_spin_Å": 1.83, "neighbours": "4 N at 1.79 to 1.83 Å", "spin_on_each_atom": {"HSE06": 0.141, "DD-PBE0": 0.142, "r²SCAN": 0.135, "PBEsol": 0.129}, "spin_in_its_sphere_in_HSE06": {"s": -0.019, "p": 0.094, "d": 0.109}, "isotropic_a_MHz": {"HSE06": -47.6, "DD-PBE0": -45.0, "r²SCAN": -27.9, "PBEsol": -13.8}, "axial_b_MHz": {"HSE06": -6.97, "DD-PBE0": -6.89, "r²SCAN": -5.74, "PBEsol": -5.22}, "principal_values_in_HSE06_MHz": [-61.6, -40.7, -40.7], "axis_of_b_in_HSE06": "0.58 0.58 -0.58", "quadrupole_coupling_eQVzz/h_MHz": {"HSE06": -37.4, "DD-PBE0": -37.0, "r²SCAN": -31.3, "PBEsol": -28.5}, "η_in_HSE06": 0.0}, {"nucleus": "¹⁴N", "count": 3, "role": "the one with the most spin in HSE06", "place_Å": "1.08 -1.02 -1.08", "neighbours": "3 B at 1.52 to 1.54 Å and 1 Zn at 1.83 Å", "spin_on_each_atom": {"HSE06": 0.301, "DD-PBE0": 0.294, "r²SCAN": 0.232, "PBEsol": 0.195}, "spin_in_its_sphere_in_HSE06": {"s": 0.009, "p": 0.232}, "isotropic_a_MHz": {"HSE06": 6.01, "DD-PBE0": 5.6, "r²SCAN": 7.31, "PBEsol": 2.51}, "core's_part_of_a_in_HSE06_MHz": -8.97, "axial_b_MHz": {"HSE06": 8.28, "DD-PBE0": 8.06, "r²SCAN": 6.17, "PBEsol": 4.94}, "principal_values_in_HSE06_MHz": [22.6, -2.98, -1.56], "axis_of_b_in_HSE06": "-0.53 0.66 0.53", "quadrupole_coupling_eQVzz/h_MHz": {"HSE06": 1.14, "DD-PBE0": 1.06, "r²SCAN": 0.36, "PBEsol": 0.2}, "η_in_HSE06": 0.39}, {"nucleus": "¹¹B", "count": 6, "place_Å": "1.85 -1.82 -0.02", "from_the_nearest_atom_with_the_most_spin_Å": 1.54, "neighbours": "4 N at 1.54 to 1.57 Å", "spin_on_each_atom": {"HSE06": 0.0, "DD-PBE0": 0.0, "r²SCAN": 0.0, "PBEsol": 0.005}, "spin_in_its_sphere_in_HSE06": {"s": -0.003, "p": -0.003}, "isotropic_a_MHz": {"HSE06": -7.0, "DD-PBE0": -6.73, "r²SCAN": -6.53, "PBEsol": -3.48}, "core's_part_of_a_in_HSE06_MHz": 0.12, "axial_b_MHz": {"HSE06": 0.87, "DD-PBE0": 0.85, "r²SCAN": 0.69, "PBEsol": 0.62}, "principal_values_in_HSE06_MHz": [-8.41, -7.32, -5.26], "axis_of_b_in_HSE06": "-0.62 0.65 -0.44", "quadrupole_coupling_eQVzz/h_MHz": {"HSE06": 0.3, "DD-PBE0": 0.29, "r²SCAN": 0.24, "PBEsol": 0.21}, "η_in_HSE06": 0.76}, {"nucleus": "¹¹B", "count": 3, "place_Å": "1.86 1.86 -0.01", "from_the_nearest_atom_with_the_most_spin_Å": 1.52, "neighbours": "4 N at 1.52 to 1.57 Å", "spin_on_each_atom": {"HSE06": -0.006, "DD-PBE0": -0.005, "r²SCAN": -0.004, "PBEsol": 0.0}, "spin_in_its_sphere_in_HSE06": {"s": -0.003, "p": -0.007}, "isotropic_a_MHz": {"HSE06": -6.75, "DD-PBE0": -6.5, "r²SCAN": -6.36, "PBEsol": -3.5}, "core's_part_of_a_in_HSE06_MHz": 0.49, "axial_b_MHz": {"HSE06": 0.53, "DD-PBE0": 0.52, "r²SCAN": 0.39, "PBEsol": 0.35}, "principal_values_in_HSE06_MHz": [-7.76, -6.79, -5.69], "quadrupole_coupling_eQVzz/h_MHz": {"HSE06": -0.24, "DD-PBE0": -0.24, "r²SCAN": -0.29, "PBEsol": -0.29}, "η_in_HSE06": 0.2}, {"nucleus": "¹⁴N", "count": 6, "place_Å": "-2.71 0.93 -2.75", "from_the_nearest_atom_with_the_most_spin_Å": 2.39, "neighbours": "4 B at 1.56 to 1.57 Å", "spin_on_each_atom": {"HSE06": 0.053, "DD-PBE0": 0.052, "r²SCAN": 0.048, "PBEsol": 0.044}, "spin_in_its_sphere_in_HSE06": {"s": 0.002, "p": 0.043}, "isotropic_a_MHz": {"HSE06": 2.02, "DD-PBE0": 1.95, "r²SCAN": 2.41, "PBEsol": 1.25}, "core's_part_of_a_in_HSE06_MHz": -1.68, "axial_b_MHz": {"HSE06": 1.67, "DD-PBE0": 1.65, "r²SCAN": 1.45, "PBEsol": 1.24}, "principal_values_in_HSE06_MHz": [5.35, 0.43, 0.28], "axis_of_b_in_HSE06": "0.70 -0.30 0.65", "quadrupole_coupling_eQVzz/h_MHz": {"HSE06": 0.36, "DD-PBE0": 0.35, "r²SCAN": 0.24, "PBEsol": 0.19}, "η_in_HSE06": 0.05}, {"nucleus": "¹⁴N", "count": 3, "place_Å": "-0.89 2.76 -2.76", "from_the_nearest_atom_with_the_most_spin_Å": 2.38, "neighbours": "4 B at 1.55 to 1.57 Å", "spin_on_each_atom": {"HSE06": 0.04, "DD-PBE0": 0.039, "r²SCAN": 0.036, "PBEsol": 0.033}, "spin_in_its_sphere_in_HSE06": {"s": 0.002, "p": 0.032}, "isotropic_a_MHz": {"HSE06": 1.44, "DD-PBE0": 1.38, "r²SCAN": 1.7, "PBEsol": 0.85}, "core's_part_of_a_in_HSE06_MHz": -1.27, "axial_b_MHz": {"HSE06": 1.27, "DD-PBE0": 1.26, "r²SCAN": 1.1, "PBEsol": 0.95}, "principal_values_in_HSE06_MHz": [3.98, 0.17, 0.15], "axis_of_b_in_HSE06": "0.45 -0.63 0.63", "quadrupole_coupling_eQVzz/h_MHz": {"HSE06": 0.34, "DD-PBE0": 0.33, "r²SCAN": 0.29, "PBEsol": 0.27}, "η_in_HSE06": 0.67}, {"nucleus": "¹¹B", "count": 3, "place_Å": "1.83 -3.60 -1.83", "from_the_nearest_atom_with_the_most_spin_Å": 2.8, "neighbours": "4 N at 1.56 to 1.57 Å", "spin_on_each_atom": {"HSE06": -0.003, "DD-PBE0": -0.002, "r²SCAN": -0.002, "PBEsol": -0.001}, "spin_in_its_sphere_in_HSE06": {"s": -0.001, "p": -0.002}, "isotropic_a_MHz": {"HSE06": -2.0, "DD-PBE0": -1.95, "r²SCAN": -2.38, "PBEsol": -1.38}, "core's_part_of_a_in_HSE06_MHz": 0.18, "axial_b_MHz": {"HSE06": 0.26, "DD-PBE0": 0.25, "r²SCAN": 0.22, "PBEsol": 0.19}, "principal_values_in_HSE06_MHz": [-2.4, -2.11, -1.48], "axis_of_b_in_HSE06": "-0.26 0.93 0.26", "quadrupole_coupling_eQVzz/h_MHz": {"HSE06": -0.11, "DD-PBE0": -0.11, "r²SCAN": -0.09, "PBEsol": -0.07}}, {"nucleus": "¹¹B", "count": 6, "place_Å": "3.64 -1.79 -1.83", "from_the_nearest_atom_with_the_most_spin_Å": 2.78, "neighbours": "4 N at 1.56 to 1.57 Å", "spin_on_each_atom": {"HSE06": -0.002, "DD-PBE0": -0.002, "r²SCAN": -0.002, "PBEsol": -0.001}, "spin_in_its_sphere_in_HSE06": {"s": -0.001, "p": -0.002}, "isotropic_a_MHz": {"HSE06": -1.81, "DD-PBE0": -1.77, "r²SCAN": -2.18, "PBEsol": -1.27}, "core's_part_of_a_in_HSE06_MHz": 0.16, "axial_b_MHz": {"HSE06": 0.24, "DD-PBE0": 0.24, "r²SCAN": 0.2, "PBEsol": 0.18}, "principal_values_in_HSE06_MHz": [-2.15, -1.96, -1.32], "axis_of_b_in_HSE06": "0.91 -0.27 -0.32", "quadrupole_coupling_eQVzz/h_MHz": {"HSE06": -0.12, "DD-PBE0": -0.12, "r²SCAN": -0.09, "PBEsol": -0.08}}], "zero_field_splitting": {"about": "It's for H = D(Sz² − S(S+1)/3) + E(Sx² − Sy²), and has only the electrons' magnetic dipole interaction, in one spin-polarised determinant. That leaves out spin–orbit coupling, which matters beside heavier atoms, or where two spins share one atom or a diatomic. It isn't corrected for spin contamination, which can change it by tens of per cent. A D or an E under about 150 MHz can be wholly the supercell's, and where E is near D/3, D's sign means little. Unless symmetry makes it zero, a small E beside a large D is rough, and is given only as a bound. It missed its check against 8 measured centres in diamond, SiC and h-BN: HSE06's median error in D's size was 42%, with 6 too large, and PBEsol's was 23%.", "D_MHz": {"HSE06": 2506, "DD-PBE0": 2449, "r²SCAN": 2051, "PBEsol": 1658}, "size_of_E_MHz": {"HSE06": 0, "DD-PBE0": 0, "r²SCAN": 0, "PBEsol": 0}, "axis_in_HSE06": "0.58 0.58 -0.58"}, "agreement_between_methods": {"about": "Each is against HSE06. The overlap is 1 − Σ|s − s′|/Σ(|s| + |s′|) over all atoms, and is 1 where their spins are the same. The counts and the mean are over the shells above that have a principal value of 5 MHz or more in HSE06, and the mean is of the changes' sizes, in the principal value whose axis lies nearest to that of HSE06's largest. DD-PBE0 has nearly HSE06's share of exact exchange in this host, so their agreement is little test.", "DD-PBE0": {"overlap_of_the_atoms'_spins": 0.99, "shells_with_the_same_sign_of_a": "5 of 5", "same_strongest_shell": true, "mean_change_in_the_largest_principal_value_percent": 3}, "r²SCAN": {"overlap_of_the_atoms'_spins": 0.88, "shells_with_the_same_sign_of_a": "5 of 5", "same_strongest_shell": true, "mean_change_in_the_largest_principal_value_percent": 13}, "PBEsol": {"overlap_of_the_atoms'_spins": 0.8, "shells_with_the_same_sign_of_a": "5 of 5", "same_strongest_shell": true, "mean_change_in_the_largest_principal_value_percent": 45}}, "host_crystal": {"space_group": "F-43m", "primitive_cell_Å": ["1.8049 -1.8049 0.0000", "-1.8049 0.0000 -1.8049", "1.8049 1.8049 0.0000"], "supercell_matrix": [[-3, 0, 3], [-3, 0, -3], [-3, -6, -3]], "nearest_image_Å": 10.8}, "run_times": ["a rough start in PBEsol or PBEsol+U, an HSE06 relaxation, and the couplings in HSE06 and then in the three other methods, in VASP (216 atoms): 3,111 s on 16 vCPUs (AMD EPYC)."]}